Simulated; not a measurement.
{"formula": "CdInAsS", "space_group": "R3m", "property": "point defect", "of": {"defect": "Sn on In's site"}, "method": {"name": "r²SCAN+rVV10 supercell at one k-point, searched from several starting structures in PBEsol, corrected for its size, and set against HSE06's band edges", "program": "VASP 6.6.1, with our DFT code for the band edges and the permittivity, and pydefect 0.10.1 for the correction"}, "notes": ["Charges from +1 to −1 were calculated, in a supercell of 48 atoms whose images lie 11.2 Å apart. There, at one mean-value k-point, away from Γ, VASP relaxed eleven defect structures with PBEsol, and then, with r²SCAN+rVV10, the best at each charge that the defect held. A relaxation stops, often at its first step in the second functional, once it is predicted to gain under 4 meV more in the first or 8 meV in the second, and that gain is counted. One that runs out of steps may have up to 50 meV left. The size correction (after Kumagai and Oba) uses a static permittivity of 11.4 to 12.4 by axis.", "Only the nearest neighbours are listed, so longer bonds may be left out."], "caution": "Some of these results are doubtful; see the notes after them.", "structure": {"cell": {"a": 4.232, "c": 20.628}, "sites": [["Cd", "3a", 0, 0, 0], ["In", "3a", 0, 0, 0.4981], ["As", "3a", 0, 0, 0.8733], ["S", "3a", 0, 0, 0.3753]], "relaxed_in": "r²SCAN+rVV10", "starting_structure": "a calculated one, made by putting other elements into a structure from the Materials Project or the Crystallography Open Database and relaxing it with the learned potential PET-OMat"}, "values": {"host_band_gap_eV": 0.91, "stable_charges": [1, 0], "transition_levels": [{"charges": "+1/0", "above_valence_band_eV": 0.91, "below_conduction_band_eV": 0.01, "kind": "shallow donor"}], "formation_energy_with_fermi_level_at_valence_band_top_eV": {"+1": -0.64, "0": 0.27}, "formation_energy_with_fermi_level_in_mid_gap_eV": -0.18, "growth_for_these_energies": {"favours_the_defect": "most", "chemical_potentials_from_elements_at_0_K_eV": {"Sn": -0.07, "In": -0.62}, "in_equilibrium_with": ["the phases into which the crystal would decompose, in its place", "solid InAs from the Materials Project", "solid SnAs from the Materials Project"]}}, "ground_state": {"method": "r²SCAN+rVV10", "program": "our DFT code", "energy_above_hull_meV_per_atom": 20, "magnetic_order": "none"}, "notes_on_the_results": {"notes": ["Aligned by the mean electrostatic potential, HSE06's valence-band top lies 0.19 eV below r²SCAN+rVV10's, and its conduction-band bottom 0.21 eV above r²SCAN+rVV10's, whose gap is 0.52 eV with the supercell's settings. Unless it is said below, a deep level stays put while those edges move, so its depth changes by that edge's shift.", "The level (+1/0) is shallow: no deeper state of its electron was found by a search that began in PBEsol, and a hydrogen-like model with a calculated band mass of 0.089 free-electron masses binds it by under 0.01 eV.", "At a charge of +1, it has 1 S at 2.49 Å and 3 As at 2.58 Å, where In had 1 S at 2.53 Å and 3 As at 2.59 Å.", "These energies put the crystal 20 meV per atom above its competing phases of other formulas, which is within the functional's error, so it is taken as level with them, which narrows the chemical potentials' range or fixes them.", "At a charge of −1 the extra electrons spread widely from each of the search's usual starting structures that settled in PBEsol, whose conduction band lies too low. So four distorted starting structures were relaxed again at a k-point where that band lies 0.61 eV higher. The lowest structure that kept those electrons localised was relaxed in r²SCAN+rVV10 at the usual k-point, and kept them there too.", "With the Fermi level at the valence-band top, the formation energy is 2.52 eV at a charge of −1. By these runs that charge is never stable, and in a larger cell the defect may not keep it.", "With the Fermi level less than 0.64 eV above the valence-band top its energy is below zero, so it would form until it had pushed the Fermi level back.", "The remaining notes are on the crystal's structure and ground state.", "At its size, the gap in r²SCAN+rVV10 is typically 20 to 40% too narrow, by our tests, and can be under half the real one."], "on_the_method": {"known_error": "Twenty donors' levels were 0.15 eV from measured ones on average, but the seven deeper than 0.1 eV were 0.4 off and the worst 1.4; formation energies were 0.5 eV off for Schottky and Frenkel pairs, nearly all in halides, and a like calculation of neutral oxygen vacancies was 0.8 eV off."}}, "run_times": {"this_property": ["Our DFT code, r²SCAN single point, 2 runs (4 atoms): 3 s (108 k-points) and 4 s (392 k-points) on 4 vCPUs.", "Our DFT code, r²SCAN single point with band energies, 4 runs (4 atoms, 242 k-points): from 5 s (bands at 19 k-points) to 9 s (bands at 150 k-points) on 4 vCPUs (Intel Xeon), summing to 28 s.", "Our DFT code, HSE06 single point with band energies (4 atoms, 196 k-points, bands at 1 k-point): 35 s on 16 vCPUs (AMD EPYC).", "Our DFT code, r²SCAN single point with band energies (4 atoms, 196 k-points, bands at 4 k-points): 7 s on 4 vCPUs (AMD EPYC).", "Our DFT code, r²SCAN DFPT Γ-point phonons, permittivity and Born charges with their ground state (4 atoms, 392 k-points, further k-points of its own for the field's response): 40 s on 16 vCPUs (AMD EPYC).", "pydefect, finite-size charge corrections, 11 runs: 2 to 3 s each on 4 vCPUs (AMD EPYC), summing to 24 s.", "Its runs, timed or not, include those on the perfect crystal, and any on an element, but not those behind its hull of competing phases."]}}